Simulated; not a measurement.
{"formula": "Zr5Zn4Ga", "space_group": "P4/mmm", "property": "orbital make-up of the electronic states", "method": {"name": "r²SCAN, with Löwdin's projections of the states", "program": "our DFT code", "known_error": "In our tests on 61 crystals, our DFT code and VASP agreed within 0.05 eV on a centre and 1 point on a share nine times in ten, but another choice of orbitals often changes a share by 10 to 60% of itself, and typically moves a centre by 0.1 eV, or by 0.3 for an early metal's d and 0.7 for a metal's p."}, "notes": ["Our DFT code projects the states on free atoms' orbitals, made orthogonal by Löwdin's method, and our own script averages over energy, so counts and shares are approximate.", "A shell's centre is the mean energy of the middle 80% of its filled states, over all its element's atoms, and its marks are the means around their 10% and 90% points. Its count includes its share of the bonds, so a formally empty shell has one too.", "In our tests against measurement (in arXiv:1505.05245 and arXiv:2007.11150), r²SCAN put the d states of Zn and Cd 1.6 to 3.2 eV too high.", "Energies are from the Fermi level, and states are counted down to −17 eV. A shell may have gaps between its marks, so its centre is a mean and needn't be a level. Weight in a distant band can pull a mark far out, and the centre too.", "Densities of states are of both spins, and are converged to about 5%, except beside narrow peaks and in dips. Those at the Fermi level are averaged over about 0.1 eV, so beside a steep edge they take in its tail.", "The rest of the states lies in shells that aren't named, such as most elements' outer s, or in no orbital, as between the atoms. Most metals' empty p shells aren't projected on, so their neighbours' counts and shares take in part of that weight."], "structure": {"cell": {"a": 3.293, "c": 17.006}, "sites": [["Zr", "1a", 0, 0, 0], ["Zr", "2g", 0, 0, 0.1975], ["Zr", "2g", 0, 0, 0.3967], ["Zn", "2h", 0.5, 0.5, 0.0985], ["Zn", "2h", 0.5, 0.5, 0.2943], ["Ga", "1d", 0.5, 0.5, 0.5]], "relaxed_in": "r²SCAN", "starting_structure": "a calculated one from the Alexandria database"}, "values": {"filled_shells": {"Zr 4d": {"electrons_per_atom": 3.4, "centre_eV": -1.97, "lower_mark_eV": -5.3, "upper_mark_eV": -0.6}, "Zn 3d": {"electrons_per_atom": 9.9, "centre_eV": -7.51, "lower_mark_eV": -7.7, "upper_mark_eV": -7.3}, "Ga 4s": {"electrons_per_atom": 1.2, "centre_eV": -7.01, "lower_mark_eV": -8.7, "upper_mark_eV": -4.1}, "Ga 4p": {"electrons_per_atom": 2.3, "centre_eV": -2.86, "lower_mark_eV": -6.2, "upper_mark_eV": -1.1}}, "states_at_the_fermi_level_per_eV_per_atom": 0.49, "mean_states_per_eV_per_atom_in_ranges_from_the_fermi_level": {"−1.5 to 0 eV": 0.68, "−0.3 to 0 eV": 0.3, "0 to 0.3 eV": 0.7, "0 to 1.5 eV": 0.82}, "shares_at_the_fermi_level_percent": {"Zr 4d": 83, "Ga 4p": 3, "Ga 4s": 1, "Zn 3d": 1, "the rest": 13}, "states_at_the_fermi_level_per_eV_per_atom_of_its_element": {"Zr 4d": 0.81, "Zn 3d": 0.01, "Ga 4s": 0.042, "Ga 4p": 0.15}}, "ground_state": {"method": "r²SCAN", "program": "our DFT code", "energy_above_hull_meV_per_atom": 52, "magnetic_order": "none"}, "notes_on_the_results": {"notes": ["Within 1.5 eV of the Fermi level the density of states, per eV and atom and averaged over about 0.1 eV, is highest (1.12) at −1.05 eV. It stays above half of that from −1.58 to −0.53 eV, which reaches beyond those 1.5 eV. Within 1.5 eV of the Fermi level it is lowest (0.21) at −0.25 eV."]}, "run_times": {"this_property": ["Our DFT code, r²SCAN single point with density of states (10 atoms, 363 k-points, 1,600-point k-mesh for the density of states): 16 s on 16 vCPUs (AMD EPYC)."]}}